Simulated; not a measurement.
{"series": "Ions by the loss of H from SiH2(OEt)ₙ, in the gas", "what_changes": "the number of OEt ligands, n", "about": "These values are gathered from the members' own records, and the series may have further members that aren't given here. A pair of members is compared in the methods that have both. The methods disagree on it if two put it in opposite orders, each by more than any stated margin, and it's otherwise too close to tell if one is within that margin. Signs are counted likewise. A percentage is null where the mean size is within the margin. Agreement between methods doesn't show that they're right.", "quantities": [{"quantity": "the threshold at 0 K of dissociative attachment, with the electron on what is lost, in eV", "methods_and_checks": ["A threshold is the least energy that an electron has to bring for the parts at rest, with no barrier or resonance calculated, and a negative one means that the step gives out energy. Single points in PySCF, in a triple-zeta basis with diffuse functions (quadruple zeta for CCSD(T)), on ωB97X-D3(BJ) structures, with a shared spin–orbit shift and, unless the value is vertical, zero-point energy. A member may never have been made. Each ion has the lowest form that any start reached. Other isomers weren't searched for, and may lie lower. Thresholds of attachment aren't checked against measurements."], "members": [{"member": "e⁻ + SiH2 → SiH + H⁻", "ωB97M-V": 2.52, "PBE0-D3(BJ)": 2.5, "r²SCAN-D4": 2.43, "B2GP-PLYP-D3(BJ)": 2.63, "CCSD(T)": 2.52}, {"member": "e⁻ + SiH2(OEt) → SiH(OEt) + H⁻", "ωB97M-V": 1.41, "PBE0-D3(BJ)": 1.8, "r²SCAN-D4": 1.87, "B2GP-PLYP-D3(BJ)": 1.8, "CCSD(T)": 1.56}, {"member": "e⁻ + SiH2(OEt)2 → SiH(OEt)2 + H⁻", "ωB97M-V": 3.31, "PBE0-D3(BJ)": 3.24, "r²SCAN-D4": 3.14, "B2GP-PLYP-D3(BJ)": 3.44, "CCSD(T)": 3.35}], "agreement": {"margin": 0.05, "all methods": {"on_each_member's_sign": {"agree": 3, "disagree": 0}, "on_each_pair's_order": {"agree": 3, "disagree": 0}}, "PBE0-D3(BJ) against ωB97M-V": {"on_each_member's_sign": {"agree": 3, "disagree": 0}, "on_each_pair's_order": {"agree": 3, "disagree": 0}, "mean_difference": 0.1, "mean_absolute_difference_as_percent_of_the_mean_size": 6.6, "mean_absolute_difference_in_changes_between_members_as_percent_of_their_mean_size": 24.2}, "r²SCAN-D4 against ωB97M-V": {"on_each_member's_sign": {"agree": 3, "disagree": 0}, "on_each_pair's_order": {"agree": 3, "disagree": 0}, "mean_difference": 0.0667, "mean_absolute_difference_as_percent_of_the_mean_size": 9.9, "mean_absolute_difference_in_changes_between_members_as_percent_of_their_mean_size": 33.2}, "B2GP-PLYP-D3(BJ) against ωB97M-V": {"on_each_member's_sign": {"agree": 3, "disagree": 0}, "on_each_pair's_order": {"agree": 3, "disagree": 0}, "mean_difference": 0.21, "mean_absolute_difference_as_percent_of_the_mean_size": 8.7, "mean_absolute_difference_in_changes_between_members_as_percent_of_their_mean_size": 14.7}, "CCSD(T) against ωB97M-V": {"on_each_member's_sign": {"agree": 3, "disagree": 0}, "on_each_pair's_order": {"agree": 3, "disagree": 0}, "mean_difference": 0.0633, "mean_absolute_difference_as_percent_of_the_mean_size": 2.6, "mean_absolute_difference_in_changes_between_members_as_percent_of_their_mean_size": 7.9}}}, {"quantity": "the threshold at 0 K of dissociative ionisation, in eV", "methods_and_checks": ["A threshold is the least energy that an electron has to bring for the parts at rest, with no barrier or resonance calculated, and a negative one means that the step gives out energy. Single points in PySCF, in a triple-zeta basis with diffuse functions (quadruple zeta for CCSD(T)), on ωB97X-D3(BJ) structures, with a shared spin–orbit shift and, unless the value is vertical, zero-point energy. A member may never have been made. Each ion has the lowest form that any start reached. Other isomers weren't searched for, and may lie lower. The check that follows covers only the members that are marked as within it. On 16 measured thresholds of dissociative ionisation (of halomethanes, three hydrides and three carbonyls), ωB97M-V is off by a mean of 0.25 eV (2.1%), which passes the limit of 3% that was set beforehand, as do its trends."], "members": [{"member": "e⁻ + SiH2 → SiH⁺ + H + 2 e⁻", "ωB97M-V": 11.01, "PBE0-D3(BJ)": 11.16, "r²SCAN-D4": 11.31, "B2GP-PLYP-D3(BJ)": 11.01, "CCSD(T)": 11.16}, {"member": "e⁻ + SiH2(OEt) → SiH(OEt)⁺ + H + 2 e⁻", "ωB97M-V": 10.48, "PBE0-D3(BJ)": 10.54, "r²SCAN-D4": 10.57, "B2GP-PLYP-D3(BJ)": 10.47, "CCSD(T)": 10.63}, {"member": "e⁻ + SiH2(OEt)2 → SiH(OEt)2⁺ + H + 2 e⁻", "ωB97M-V": 10.11, "PBE0-D3(BJ)": 10.06, "r²SCAN-D4": 10.11, "B2GP-PLYP-D3(BJ)": 10.04, "CCSD(T)": 10.21}], "agreement": {"margin": 0.05, "all methods": {"on_each_member's_sign": {"agree": 3, "disagree": 0}, "on_each_pair's_order": {"agree": 3, "disagree": 0}}, "PBE0-D3(BJ) against ωB97M-V": {"on_each_member's_sign": {"agree": 3, "disagree": 0}, "on_each_pair's_order": {"agree": 3, "disagree": 0}, "mean_difference": 0.0533, "mean_absolute_difference_as_percent_of_the_mean_size": 0.8, "mean_absolute_difference_in_changes_between_members_as_percent_of_their_mean_size": 22.2}, "r²SCAN-D4 against ωB97M-V": {"on_each_member's_sign": {"agree": 3, "disagree": 0}, "on_each_pair's_order": {"agree": 3, "disagree": 0}, "mean_difference": 0.13, "mean_absolute_difference_as_percent_of_the_mean_size": 1.2, "mean_absolute_difference_in_changes_between_members_as_percent_of_their_mean_size": 33.3}, "B2GP-PLYP-D3(BJ) against ωB97M-V": {"on_each_member's_sign": {"agree": 3, "disagree": 0}, "on_each_pair's_order": {"agree": 3, "disagree": 0}, "mean_difference": -0.0267, "mean_absolute_difference_as_percent_of_the_mean_size": 0.3, "mean_absolute_difference_in_changes_between_members_as_percent_of_their_mean_size": 7.8}, "CCSD(T) against ωB97M-V": {"on_each_member's_sign": {"agree": 3, "disagree": 0}, "on_each_pair's_order": {"agree": 3, "disagree": 0}, "mean_difference": 0.133, "mean_absolute_difference_as_percent_of_the_mean_size": 1.3, "mean_absolute_difference_in_changes_between_members_as_percent_of_their_mean_size": 5.6}}}, {"quantity": "the threshold at 0 K of dissociative attachment, with the electron on what remains, in eV", "methods_and_checks": ["A threshold is the least energy that an electron has to bring for the parts at rest, with no barrier or resonance calculated, and a negative one means that the step gives out energy. Single points in PySCF, in a triple-zeta basis with diffuse functions (quadruple zeta for CCSD(T)), on ωB97X-D3(BJ) structures, with a shared spin–orbit shift and, unless the value is vertical, zero-point energy. A member may never have been made. Each ion has the lowest form that any start reached. Other isomers weren't searched for, and may lie lower. Thresholds of attachment aren't checked against measurements."], "members": [{"member": "e⁻ + SiH2 → SiH⁻ + H", "ωB97M-V": 2.15, "PBE0-D3(BJ)": 1.74, "r²SCAN-D4": 1.65, "B2GP-PLYP-D3(BJ)": 2.0, "CCSD(T)": 2.0}, {"member": "e⁻ + SiH2(OEt) → SiH(OEt)⁻ + H", "ωB97M-V": 1.91, "PBE0-D3(BJ)": 1.89, "r²SCAN-D4": 1.96, "B2GP-PLYP-D3(BJ)": 2.01, "CCSD(T)": 1.94}, {"member": "e⁻ + SiH2(OEt)2 → SiH(OEt)2⁻ + H", "ωB97M-V": 2.66, "PBE0-D3(BJ)": 2.62, "r²SCAN-D4": 2.68, "B2GP-PLYP-D3(BJ)": 2.76, "CCSD(T)": 2.72}], "agreement": {"margin": 0.05, "all methods": {"on_each_member's_sign": {"agree": 3, "disagree": 0}, "on_each_pair's_order": {"agree": 2, "disagree": 1}}, "PBE0-D3(BJ) against ωB97M-V": {"on_each_member's_sign": {"agree": 3, "disagree": 0}, "on_each_pair's_order": {"agree": 2, "disagree": 1}, "mean_difference": -0.157, "mean_absolute_difference_as_percent_of_the_mean_size": 7.0, "mean_absolute_difference_in_changes_between_members_as_percent_of_their_mean_size": 52.0}, "r²SCAN-D4 against ωB97M-V": {"on_each_member's_sign": {"agree": 3, "disagree": 0}, "on_each_pair's_order": {"agree": 2, "disagree": 1}, "mean_difference": -0.143, "mean_absolute_difference_as_percent_of_the_mean_size": 8.5, "mean_absolute_difference_in_changes_between_members_as_percent_of_their_mean_size": 73.3}, "B2GP-PLYP-D3(BJ) against ωB97M-V": {"on_each_member's_sign": {"agree": 3, "disagree": 0}, "on_each_pair's_order": {"agree": 2, "disagree": 0, "too_close_to_tell": 1}, "mean_difference": 0.0167, "mean_absolute_difference_as_percent_of_the_mean_size": 5.2, "mean_absolute_difference_in_changes_between_members_as_percent_of_their_mean_size": 33.3}, "CCSD(T) against ωB97M-V": {"on_each_member's_sign": {"agree": 3, "disagree": 0}, "on_each_pair's_order": {"agree": 3, "disagree": 0}, "mean_difference": -0.02, "mean_absolute_difference_as_percent_of_the_mean_size": 3.6, "mean_absolute_difference_in_changes_between_members_as_percent_of_their_mean_size": 28.0}}}]}